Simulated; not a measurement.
{"formula": "Sc2Ag2Zn15", "space_group": "R-3m", "property": "plasma frequency and Fermi velocity", "method": {"name": "r²SCAN", "program": "The DFT code and BoltzTraP2 26.3.1", "known_error": "In our tests on 28 metals, its plasma frequencies missed the measured ones by 13% in the median and were mostly too high, most of all in the magnets Fe and FeSn, at 1.7 and 2.6 times the measured."}, "notes": ["BoltzTraP2 interpolated the bands from 1572 irreducible k-points. The sums over the Fermi surface are at 300 K, without spin–orbit coupling. The plasma frequency is Drude's, unscreened. All electrons are taken to have one mean free path λ, which isn't calculated. Correlations that make electrons heavier are left out."], "structure": {"cell": {"a": 8.834, "c": 12.862}, "sites": [["Sc", "6c", 0, 0, 0.3432], ["Ag", "6c", 0, 0, 0.1086], ["Zn", "9d", 0.5, 0, 0.5], ["Zn", "18f", 0.3035, 0, 0], ["Zn", "18h", 0.1604, 0.8396, 0.4866]], "relaxed_in": "r²SCAN", "starting_structure": "a calculated one from the Alexandria database"}, "values": {"plasma_frequency_eV": 4.17, "rms_fermi_velocity_1e5_m_per_s": 5.33, "resistivity_times_mean_free_path_1e-16_ohm_m2": 16.3, "lowest_plasma_frequency_eV": 3.78, "highest_plasma_frequency_eV": 4.86, "resistivity_times_mean_free_path_along_best_axis_1e-16_ohm_m2": 12.1, "resistivity_times_mean_free_path_along_worst_axis_1e-16_ohm_m2": 19.6}, "ground_state": {"method": "r²SCAN", "program": "dft", "energy_above_hull_meV_per_atom": 4, "magnetic_order": "none"}, "notes_on_the_results": {"notes": ["The plasma frequency is 3.78 eV in the ab plane and 4.86 along c, with a root mean square of 4.17. On their own k-mesh, these sums have 0.36 states per eV and atom at the Fermi level.", "The resistivity times λ is 19.6 × 10⁻¹⁶ Ω m² in the ab plane and 12.1 along c, with a harmonic mean of 16.3."]}, "run_times": {"this_property": ["r²SCAN single point with band energies, 9 runs (19 atoms, 175 k-points): from 12 s (bands at 44 k-points) to 2.2 min (bands at 1,572 k-points) on 16 vCPUs (AMD EPYC), summing to 7.6 min.", "BoltzTraP2, band interpolation and Boltzmann transport, 5 runs (19 atoms, 6 bands): from 4 s (98 irreducible k-points) to 19 s (1,572 irreducible k-points) on 4 vCPUs (AMD EPYC), summing to 39 s.", "Together these used 2.1 vCPU-hours."]}}